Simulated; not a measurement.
{"formula": "HgZn3Se4", "space_group": "Pmn2_1", "property": "point defect", "of": {"defect": "Hg on Zn's site", "site": ["Zn", "4b", 0.2495, 0.3357, 0.4927]}, "method": {"name": "HSE06 supercell at one k-point, with the atoms held where r²SCAN+rVV10 left them after a search in PBEsol, and corrected for its size", "program": "VASP 6.6.1, with our DFT code for the band gap and the permittivities, and pydefect 0.10.1 for the correction", "known_error": "This sort of defect wasn't checked systematically, but donors' levels deeper than 0.1 eV were 0.3 eV from measured ones on average, and anion vacancies' 0.5 eV."}, "notes": ["Charges from +2 to −2 were calculated, in a supercell of 48 atoms whose images lie 9.7 Å apart. There, at one mean-value k-point, away from Γ, VASP relaxed 16 defect structures with PBEsol, and then, with r²SCAN+rVV10, the best at each charge that the defect held. A relaxation stops, often at its first step in the second functional, once it is predicted to gain under 4 meV more in the first or 8 meV in the second, and that gain is counted. One that runs out of steps may have up to 50 meV left. The size correction (after Kumagai and Oba) uses a static permittivity of 10.9 to 11.7 by axis. Of two sites it is on the one that is lowest at a charge of 0, by 0.08 eV in PBEsol. Its other charges were started only there, and on another site its levels may differ.", "An electron that might trap itself beside it wasn't sought. Only the nearest neighbours are listed, so longer bonds may be left out.", "The remaining notes are on the crystal's structure and ground state.", "Without spin–orbit coupling, a narrow gap in r²SCAN+rVV10 of a compound of Sb, Te, Hg or Tl can be too wide as well as too narrow."], "structure": {"cell": {"a": 8.127, "b": 7.031, "c": 6.69}, "sites": [["Hg", "2a", 0, 0.1651, 0], ["Zn", "2a", 0, 0.8261, 0.4948], ["Zn", "4b", 0.2495, 0.3357, 0.4927], ["Se", "2a", 0, 0.161, 0.3953], ["Se", "2a", 0, 0.8109, 0.86], ["Se", "4b", 0.2364, 0.6579, 0.3583]], "relaxed_in": "r²SCAN+rVV10", "starting_structure": "a calculated one from the Alexandria database"}, "values": {"host_band_gap_eV": 1.69, "stable_charges": [0], "transition_levels": []}, "ground_state": {"method": "r²SCAN+rVV10", "program": "our DFT code", "energy_above_hull_meV_per_atom": 15, "magnetic_order": "none"}, "notes_on_the_results": {"notes": ["VASP then ran HSE06 on one of the defect's structures and on the perfect cell, with the atoms held. Those are the states that were stable in r²SCAN or might become so, and the hybrid hasn't tested any other charge. The valence-band top is the perfect cell's highest level, moved by r²SCAN's step from its k-point to the true top, and the gap of 1.7 eV is HSE06's by our DFT code. These values leave out spin–orbit coupling, which narrows the ground state's gap by 0.10 eV.", "The defect is neutral at every Fermi level, with no level found in the gap. No positive state was found to be stable in the gap. No negative state was found to be stable in the gap.", "Counting from the valence-band top, the study from r²SCAN+rVV10's energies, in the same gap, has no level in the gap.", "At a charge of 0, it has 4 Se at 2.62 Å, where Zn had 4 Se at 2.45 Å."]}, "run_times": {"this_property": ["Our DFT code, r²SCAN single point, 2 runs (16 atoms): 26 s (36 k-points) and 62 s (96 k-points) on 4 vCPUs (Intel Xeon).", "Our DFT code, r²SCAN single point with band energies (16 atoms, 36 k-points, bands at 72 k-points): 19 s on 16 vCPUs (AMD EPYC).", "Our DFT code, r²SCAN single point with band energies, 2 runs (16 atoms): 12 s (36 k-points, bands at 5 k-points) and 51 s (54 k-points, bands at 4 k-points) on 4 vCPUs.", "Our DFT code, HSE06 single point (16 atoms, 54 k-points): 4.9 min on 16 vCPUs (AMD EPYC).", "Our DFT code, r²SCAN DFPT Γ-point phonons, permittivity and Born charges with their ground state (16 atoms, 72 k-points, 150-point k-mesh for the density and further k-points of its own for the field's response): 16 min on 4 vCPUs (Intel Xeon 6975P-C).", "pydefect, finite-size charge corrections, 13 runs: 2 to 3 s each on 4 vCPUs (AMD EPYC), summing to 29 s.", "Its runs, timed or not, include those on the perfect crystal, and the semilocal search for the defect's structures."]}}